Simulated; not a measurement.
{"formula": "AgOCN", "space_group": "P2_1/m", "property": "effective masses", "method": {"name": "r²SCAN+rVV10 without spin–orbit coupling or phonons, as the bare bands' conductivity masses, averaged over each edge's carriers at 300 K", "program": "The DFT code and BoltzTraP2 26.3.1", "known_error": "In our tests against HSE06 with spin–orbit coupling, r²SCAN's mean masses were 8% off for the electrons of 12 semiconductors and 13% off for the holes of nine, which were mostly too light."}, "notes": ["A carrier's mass is the harmonic mean over directions.", "The distance to the next band is the least at one k-point, among the states within 0.1 eV of the edge.", "Coordinates of k are in the reciprocal axes of the conventional cell.", "The remaining notes are on the crystal's structure and ground state.", "r²SCAN+rVV10 puts Cu's and Ag's filled d levels too high, so such a compound's gap is typically 0.6 to 1.1 eV too narrow, and can close."], "caution": "The crystal's structure or ground state is in some doubt; see the notes after the results.", "structure": {"cell": {"a": 3.275, "b": 6.113, "c": 5.605, "beta": 86.42}, "sites": [["Ag", "2a", 0, 0, 0], ["C", "2e", 0.3187, 0.25, 0.4239], ["O", "2e", 0.4404, 0.25, 0.6192], ["N", "2e", 0.2046, 0.25, 0.2248]], "relaxed_in": "r²SCAN+rVV10", "starting_structure": "a measured one from the Crystallography Open Database"}, "values": {"electron_mass_mₑ": 1.6, "electron_masses_by_direction_mₑ": {"at 27° from c": 0.92, "at 27° from the normal to the bc plane": 2.1, "along b": 3.2}, "electron_density_of_states_mass_mₑ": 1.8, "effective_density_of_conduction_states_at_300_K_per_cm3": 6e+19, "conduction_bottom_at": "Γ", "distance_to_the_next_conduction_band_eV": 0.25, "hole_mass_mₑ": 1.6, "hole_masses_by_direction_mₑ": {"along b": 1.2, "at 43° from a": 1.2, "at 43° from the normal to the ab plane": 6.0}, "hole_density_of_states_mass_mₑ": 3.5, "effective_density_of_valence_states_at_300_K_per_cm3": 1.7e+20, "valence_top_at": "near k = (0.37, 0, −0.22)", "distance_to_the_next_valence_band_eV": 0.19}, "ground_state": {"method": "r²SCAN+rVV10", "program": "dft", "energy_above_hull_meV_per_atom": 241, "magnetic_order": "none"}, "notes_on_the_results": {"notes": ["The remaining notes are on the crystal's structure and ground state.", "Its volume ends 6% smaller than in the measured structure from which it began. The calculation leaves out thermal and zero-point expansion.", "Learned potentials relaxed some other structures of this formula and put them higher, and DFT didn't calculate them, so one may still be lower."]}, "run_times": {"this_property": ["r²SCAN+rVV10 single point with band energies, 5 runs (8 atoms, 84 k-points): from 4 s (bands at 150 k-points) to 8 s (bands at 320 k-points) on 16 vCPUs (AMD EPYC), summing to 30 s.", "r²SCAN+rVV10 single point with band energies (8 atoms, 84 k-points, bands at 1 k-point): 6 s on 4 vCPUs (Intel Xeon).", "BoltzTraP2, band interpolation and Boltzmann transport (8 atoms, 4 bands, 653 irreducible k-points): 10 s on 4 vCPUs (AMD EPYC).", "Together these used 9.1 vCPU-minutes."]}}